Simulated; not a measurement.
{"what": "The least recoil energy that knocks MoCl₃ off a surface, as in sputtering and in the ion step of plasma atomic layer etching", "surface": "a monolayer of MoS₂, then modified (added Cl: 4 in the cell, or 2.9 per nm²)", "kick": "It's given to the group MoCl₃, led by its Mo, along the outward normal. All its atoms get the same velocity, whereas a real collision usually hits one. Of a recoil of the Mo alone, only 47% would be the motion of the group as a whole, so its threshold could be quite different.", "series": "Other records change the material, its ending, the modifier, its coverage, the kicked atoms or the angle.", "method": "Born–Oppenheimer molecular dynamics in plane-wave PAW DFT, with r²SCAN in VASP, a cutoff of 400 eV and no dipole correction. It has Γ alone, Gaussian smearing of 0.08 eV, whose free energy it follows, and the PAW files Cl, Mo and S.", "search": "The kicked atoms are given one common velocity, and the rest start still, at 0 K. Velocity Verlet moves them on VASP's forces, with no thermostat and a time step that keeps each move under about 0.1 Å. As bonds stretch, the electrons are solved again from spin-polarised starts, and a lower state is taken. A trial near the threshold then goes back to about where that state became the lower. The energy that it still gains is added to the outward motion of the kicked atoms and their ligands. A trial ends once the leading atom has turned back, or has come clear, with whatever it carries, by 2.5 Å more than the covalent radii's sum and at least 4 Å, or by 0.8 Å less once it's over the whole slab and pulled by under 0.2 eV/Å. One that does neither in 1.6 ps or 700 steps, or that nears the slab's next image, counts as not leaving. One that is clear counts as leaving if it has energy to spare. That is its kinetic energy along the normal, less the binding that remains and the numerical drift of the total energy, of which a hot molecule, or one with atoms that weren't kicked, is charged only its rise's share. The binding comes from the slab and the fragment calculated apart, each neutral and as it stands. Kicks are tried until one that takes it off and one that doesn't lie within 6%. That assumes that a stronger kick never does less, which can fail where the atom runs into others or can take them with it. Where that seemed likely, a weaker kick was tried too.", "limits": "This is one site and one direction, and counts only the first flight. What leaves is taken to be neutral, and the electrons stay in their lowest state that was found. Their total spin is free to change, which a real flight may be too quick for, and would then cost more. There are no vibrations, which would spread the threshold, and no spin–orbit coupling, which would lower it for a heavy open-shell atom. It isn't the ion energy at which sputtering begins, since an ion passes on only part of its energy, and that has to be turned outwards.", "check_against_measurements": "Three thresholds in r²SCAN were checked against electron-beam damage. A threshold's largest part is the energy to free an atom, which was checked by 24 elements' cohesive energies, without zero-point or spin–orbit terms. In r²SCAN those are a mean of 0.36 eV (6%) off, and the differences between elements 0.51 eV (25%), of which 94% have the right sign. The three thresholds meet the marks that were set beforehand, and those differences miss theirs, of 20%. Neither check has a surface of this sort, so it's unchecked.", "slab": "Mo₁₆Cl₄S₃₂, over 140 Å². The sheet has the bulk crystal's lattice, and hangs free. The modified layer is the lowest, in r²SCAN+rVV10 in our DFT code, of those that learned potentials proposed after 8,009 trial structures. A plasma leaves a layer that is less ordered, and often thicker. Its lattice is r²SCAN+rVV10's, from our DFT code. Its free atoms were relaxed in r²SCAN in VASP, to a largest force of 0.04 eV/Å.", "threshold_in_r²SCAN": {"eV": 1.51, "between_eV": [1.484, 1.534], "found": "as the middle of those two kicks, to within 1.7%", "the_Mo_leaves_just_above_it_as": "MoCl₃S"}, "the_kicked_atoms": {"about": "In r²SCAN, before the kick. Bonds are judged by distance, up to 1.25 times the covalent radii's sum, but none is counted between a compound's cations, and only one for an H on a non-metal. Bader's charges scatter by about 0.1 e between like atoms.", "kicked_mass_Da": 202.3, "depth_of_the_Mo_under_the_highest_atom_Å": 2.06, "bonds_to_the_rest_Å": {"Mo–S": [2.32, 2.47]}, "bonds_within_the_group_Å": {"Mo–Cl": [2.26, 2.26, 2.33]}, "Bader_charges_e": {"the_kicked_Mo": 1.59, "the_whole_group": 0.32, "mean_of_the_atoms_that_hold_it": {"S": -0.44}}, "the_slab's_gap_on_these_k_points_eV": 0.3, "the_slab's_moment_μB": 2.0}, "frozen_removal_energy": {"about": "The energy to take the kicked atoms far away with every atom frozen, theirs and the slab's, as single points on the r²SCAN structure. The slab and the free atoms are each neutral, and each the lowest that a few starting spins led to. The other methods start from r²SCAN's electronic states, and only rVV10 has long-range dispersion. Nothing relaxes, so it's more than a desorption energy.", "eV": {"r²SCAN": 3.62, "r²SCAN+rVV10": 4.03, "PBEsol": 4.13, "RPBE": 2.86, "HSE06": 3.27}, "the_methods": "agree that it costs energy", "spread_eV": 1.28, "spread_%_of_r²SCAN's": 35.3, "moments_in_r²SCAN_μB": {"free MoCl₃": 3, "the slab that is left": 1.0}}, "trials_in_r²SCAN": [{"kick_eV": 1.484, "outcome": "the Mo turned back", "after_fs": 309, "steps_calculated": 75, "highest_rise_of_the_group's_centre_Å": 1.23, "gained_by_changes_of_spin_state_eV": 0.04, "drift_of_the_total_energy_%_of_the_kick": -0.6}, {"kick_eV": 1.534, "outcome": "MoCl₃S leaves", "after_fs": 381, "steps_calculated": 108, "highest_rise_of_the_group's_centre_Å": 1.93, "kinetic_energy_along_the_normal_eV": 0.15, "binding_that_remains_eV": 0.11, "spare_eV": 0.04, "gained_by_changes_of_spin_state_eV": 0.04, "drift_of_the_total_energy_%_of_the_kick": -0.3}, {"kick_eV": 1.586, "outcome": "MoCl₃S leaves", "after_fs": 368, "steps_calculated": 105, "highest_rise_of_the_group's_centre_Å": 2.05, "kinetic_energy_along_the_normal_eV": 0.2, "binding_that_remains_eV": 0.1, "spare_eV": 0.11, "gained_by_changes_of_spin_state_eV": 0.04, "drift_of_the_total_energy_%_of_the_kick": -0.2}, {"kick_eV": 1.694, "outcome": "MoCl₃S leaves", "after_fs": 351, "steps_calculated": 101, "highest_rise_of_the_group's_centre_Å": 2.26, "kinetic_energy_along_the_normal_eV": 0.32, "binding_that_remains_eV": 0.08, "spare_eV": 0.24, "gained_by_changes_of_spin_state_eV": 0.03, "drift_of_the_total_energy_%_of_the_kick": -0.6}, {"kick_eV": 1.934, "outcome": "MoCl₃S leaves", "after_fs": 334, "steps_calculated": 81, "highest_rise_of_the_group's_centre_Å": 2.37, "kinetic_energy_along_the_normal_eV": 0.39, "binding_that_remains_eV": 0.07, "spare_eV": 0.35, "drift_of_the_total_energy_%_of_the_kick": -3.8}, {"kick_eV": 3.223, "outcome": "MoCl₃S leaves", "after_fs": 207, "steps_calculated": 57, "highest_rise_of_the_group's_centre_Å": 2.58, "kinetic_energy_along_the_normal_eV": 1.52, "binding_that_remains_eV": 0.06, "spare_eV": 1.46, "gained_by_changes_of_spin_state_eV": 0.04, "drift_of_the_total_energy_%_of_the_kick": -0.1}, {"kick_eV": 5.371, "outcome": "MoCl₃S leaves", "after_fs": 159, "steps_calculated": 42, "highest_rise_of_the_group's_centre_Å": 2.74, "kinetic_energy_along_the_normal_eV": 2.95, "binding_that_remains_eV": 0.05, "spare_eV": 2.98, "drift_of_the_total_energy_%_of_the_kick": -2.0}], "the_slowest_flight_that_left": {"about": "In r²SCAN, after the kick of 1.534 eV. The rise, the kinetic energy and the pull are along the normal, for the centre of mass of the kicked atoms with any ligands that hung on them, less any that have broken away. Their moment is that within the PAW spheres, which hold only part of it.", "columns": ["fs", "rise_Å", "kinetic_energy_eV", "the_cell's_potential_energy_eV", "pull_back_eV_per_Å", "moment_μB"], "rows": [[45.73, 0.51, 0.94, 0.48, 1.66, 1.8], [117.92, 1.02, 0.28, 0.95, 1.28, 1.65], [245.32, 1.5, 0.15, 0.8, -0.39, 0.97]], "hardest_pull_eV_per_Å": 1.67, "at_a_rise_of_Å": 0.46, "as_MoCl₃S_comes_clear": {"angle_from_the_normal_deg": 48, "kinetic_energy_of_its_sideways_motion_eV": 0.19, "kinetic_energy_of_its_rotation_and_vibration_eV": 0.16, "kinetic_energy_of_the_slab_eV": 0.23, "largest_move_of_an_atom_of_the_slab_Å": 0.59}}, "tests_of_the_method": {"The frozen removal energy in r²SCAN on a shifted 2×2 mesh": {"eV": 3.61, "difference_eV": -0.02, "difference_%": -0.4}}, "structure": {"about": "In Å, with atoms counted from 0.", "cell": [[12.693, 0.0, 0.0], [-6.346, 10.992, 0.0], [0.0, 0.0, 21.6]], "symbols": ["S", "S", "S", "S", "S", "S", "S", "S", "S", "S", "S", "S", "S", "S", "S", "S", "Mo", "Mo", "Mo", "Mo", "Mo", "Mo", "Mo", "Mo", "Mo", "Mo", "Mo", "Mo", "Mo", "Mo", "Mo", "Mo", "S", "S", "S", "S", "S", "S", "S", "S", "S", "S", "S", "S", "S", "S", "S", "S", "Cl", "Cl", "Cl", "Cl"], "positions": [[1.584, 0.859, 1.973], [0.036, 3.719, 1.954], [-1.584, 6.421, 1.985], [-3.18, 9.144, 1.999], [4.748, 0.898, 1.965], [3.178, 3.67, 1.998], [1.622, 6.427, 2.037], [-0.014, 9.131, 1.991], [7.918, 0.87, 1.926], [6.336, 3.673, 1.981], [4.76, 6.462, 2.069], [3.182, 9.158, 2.138], [11.129, 1.013, 1.929], [9.502, 3.719, 1.929], [7.903, 6.419, 2.02], [6.266, 9.184, 2.225], [0.012, 1.88, 3.467], [-1.584, 4.576, 3.519], [-3.167, 7.312, 3.562], [-4.723, 10.026, 3.578], [3.17, 1.814, 3.534], [1.59, 4.575, 3.566], [-0.006, 7.311, 3.565], [-1.588, 10.066, 3.543], [6.345, 1.814, 3.511], [4.764, 4.571, 3.567], [3.157, 7.31, 3.667], [1.561, 10.046, 3.543], [9.495, 1.863, 3.42], [7.937, 4.565, 3.543], [6.374, 7.294, 3.627], [3.473, 9.93, 7.55], [1.557, 0.914, 5.071], [-0.021, 3.636, 5.089], [-1.59, 6.378, 5.114], [-3.124, 9.142, 5.121], [4.767, 0.911, 5.086], [3.176, 3.631, 5.109], [1.546, 6.369, 5.16], [-0.021, 9.148, 5.102], [7.965, 0.925, 5.034], [6.359, 3.625, 5.095], [4.776, 6.36, 5.164], [3.098, 9.131, 5.239], [11.089, 0.651, 4.738], [9.539, 3.61, 5.06], [7.976, 6.35, 5.135], [4.648, 11.792, 6.813], [1.273, 10.017, 8.053], [4.056, 10.853, 9.613], [6.507, 9.07, 5.322], [4.563, 8.013, 8.039]], "held_atoms": [], "kicked_atoms": [31, 48, 49, 51], "direction_of_the_kick": [0, 0, 1], "moves_of_over_0.2_Å_by_the_end_of_the_trial_at_1.534_eV": {"S 0": [-0.07, -0.1, 0.34], "S 1": [-0.1, -0.17, 0.25], "S 2": [-0.11, -0.08, 0.23], "S 3": [-0.11, -0.09, 0.27], "S 4": [-0.07, -0.09, 0.23], "S 5": [-0.04, -0.14, 0.21], "S 6": [-0.14, -0.17, 0.08], "S 7": [-0.14, -0.09, 0.15], "S 9": [-0.02, -0.11, 0.21], "S 11": [-0.27, -0.21, -0.22], "S 12": [-0.02, -0.16, 0.26], "S 13": [-0.03, -0.07, 0.23], "S 14": [-0.05, -0.07, 0.25], "S 15": [-0.12, 0.0, 0.3], "Mo 16": [-0.05, -0.1, 0.37], "Mo 17": [-0.05, -0.07, 0.23], "Mo 18": [-0.07, -0.08, 0.27], "Mo 19": [-0.06, -0.09, 0.32], "Mo 20": [-0.04, -0.09, 0.27], "Mo 23": [-0.06, -0.09, 0.23], "Mo 24": [-0.02, -0.1, 0.2], "Mo 25": [-0.03, -0.1, 0.18], "Mo 28": [0.04, -0.09, 0.18], "Mo 29": [-0.05, -0.09, 0.23], "Mo 30": [-0.08, -0.05, 0.21], "Mo 31": [0.59, 1.1, 2.19], "S 32": [-0.02, -0.09, 0.33], "S 33": [-0.02, 0.01, 0.24], "S 34": [-0.01, -0.06, 0.22], "S 35": [-0.02, -0.1, 0.28], "S 36": [0.0, -0.09, 0.24], "S 37": [-0.05, -0.04, 0.2], "S 40": [0.02, -0.17, 0.14], "S 41": [-0.05, -0.11, 0.21], "S 43": [0.12, -0.05, -0.2], "S 44": [-0.02, 0.25, 0.53], "S 45": [-0.05, -0.09, 0.22], "S 46": [-0.11, -0.08, 0.23], "S 47": [0.35, 1.01, 2.14], "Cl 48": [0.57, 0.77, 1.42], "Cl 49": [0.16, 0.31, 2.34], "Cl 50": [-0.11, -0.08, 0.29], "Cl 51": [0.61, 1.08, 1.34]}}, "run_times": ["r²SCAN relaxation in VASP (52 atoms): 2,679 s on 16 vCPUs (Intel Xeon).", "single point in VASP (r²SCAN), 10 runs (47 to 52 atoms): 274 to 709 s each on 16 vCPUs (AMD EPYC, Intel Xeon).", "single points of a free atom or molecule in VASP, in several spin states (r²SCAN), 7 runs (4 to 5 atoms): 113 to 338 s each on 16 vCPUs (AMD EPYC, Intel Xeon).", "a leg of a r²SCAN trajectory in VASP, 17 runs (52 atoms): 338 to 5,313 s each on 16 vCPUs (AMD EPYC, Intel Xeon).", "single points in VASP (r²SCAN, r²SCAN+rVV10, PBEsol, RPBE), 2 runs (48 to 52 atoms): 339 to 454 s each on 16 vCPUs (AMD EPYC).", "single points of a free atom or molecule in VASP, in several spin states (r²SCAN, r²SCAN+rVV10, PBEsol, RPBE) (4 atoms): 480 s on 16 vCPUs (AMD EPYC).", "r²SCAN single point in VASP, with Bader's charges by critic2 (52 atoms): 205 s on 16 vCPUs (AMD EPYC).", "single points in VASP (r²SCAN, HSE06), 2 runs (48 to 52 atoms): 911 to 1,191 s each on 16 vCPUs (AMD EPYC).", "single points of a free atom or molecule in VASP, in several spin states (r²SCAN, HSE06) (4 atoms): 469 s on 16 vCPUs (AMD EPYC)."]}